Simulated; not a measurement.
{"formula": "FeOsTe4", "space_group": "P2/m", "property": "refractive index and optical absorption", "method": {"name": "r²SCAN by independent particles, moved to HSE06's gap, without excitons, local fields, phonons or spin–orbit coupling", "program": "dft", "known_error": "In our tests on 54 crystals with direct gaps over 1.2 eV, it missed the refractive index measured below the gap by 3% on average, while Abbe numbers were about a quarter too high, and absorption near the edge was often only half the measured."}, "notes": ["If p, d or f levels of Os and Te form a band edge, spin–orbit coupling mixes them, which can brighten a weak or forbidden transition, though not one that parity forbids, and can shrink the spread between polarisations.", "The onsets share the error of HSE06's gap. In our tests on eight compounds of Cr, Fe, Co or Ni without moments, HSE06's gap was always wider than the measured one, by 0.5 to 2.3 eV, about as much as it lay above plain r²SCAN's.", "Coordinates of k are in the reciprocal axes of the conventional cell."], "caution": "Some of these results are doubtful; see the notes after them.", "values": {"refractive_index_at_long_wavelengths": 4.07, "electronic_permittivity": 16.6, "refractive_index_at_589_nm": 5.11, "refractive_index_at_589_nm_by_polarisation": {"along b": 4.78, "at 37° from a": 5.17, "at 37° from c": 5.39}, "birefringence_at_long_wavelengths": 0.456, "birefringence_at_589_nm": 0.616, "abbe_number": null, "onset_of_direct_absorption_at_1_per_μm_eV": 1.54, "onset_above_band_gap_eV": 0.6, "onset_of_direct_absorption_at_10_per_μm_eV": 1.73, "direct_absorption_at_589_nm_per_μm": 25, "efficiency_of_an_ideal_solar_cell_0.5_μm_thick_by_direct_absorption_percent": 17.0}, "structure": {"cell": {"a": 5.296, "b": 3.983, "c": 6.346, "beta": 89.8}, "sites": [["Fe", "1a", 0, 0, 0], ["Os", "1h", 0.5, 0.5, 0.5], ["Te", "2m", 0.2177, 0, 0.6396], ["Te", "2n", 0.2722, 0.5, 0.1306]], "relaxed_in": "r²SCAN", "starting_structure": "a calculated one from the Open Quantum Materials Database"}, "ground_state": {"method": "r²SCAN", "program": "dft", "energy_above_hull_meV_per_atom": 23, "magnetic_order": "none"}, "notes_on_the_results": {"notes": ["Every transition is moved up by 0.40 eV, which makes the least direct gap 1.41 eV, as in HSE06. The band gap in HSE06 is 0.95 eV, and without phonons nothing is absorbed between the two.", "The transition across r²SCAN's least direct gap, at a point near k = (0.07, 0, 0.31), is weak: its Kane energy 2|p|²/m is 0.11 eV, as a mean over polarisations. The first transition at that point whose mean Kane energy is 1 eV or more lies 0.91 eV higher.", "Some polarisation reaches 1 per μm at 1.45 eV, and at 1.64 eV all of them do, a spread of 0.19 eV. The first polarisation lies along b and the last at 26° from c, 90° apart.", "Up to 8 eV, the mean ε₂, smoothed by 0.1 eV, has a peak of 23 at 3.0 eV.", "Light of 589 nm lies above the direct gap, so the index there is the real part of a complex one, which we haven't tested and which can change fast with the wavelength. The mean index doesn't rise from 656 nm to 486, where it is 5.04 and 4.74, so it has no Abbe number.", "Sunlight (AM1.5G) offers 51.1 mA/cm² above the band gap of 0.95 eV, of which a film 500 nm thick on a mirror, with no reflection at its front, absorbs 28.6 by direct transitions. With only the radiative loss of a perfect absorber with that gap, a film's efficiency would be 17.0%. With so indirect a gap a real film also absorbs with a phonon's help, as silicon does, and could be far more efficient.", "Spin–orbit coupling, which is left out, widens the least direct gap by 0.05 eV, and may move the onsets by as much.", "If this gap lies between the filled and the empty d levels of Fe, HSE06 may overstate it, since in pyrite it sets such levels over 1 eV farther apart than GW does (Zhang and Jiang, 2021, Front. Chem. 9, 747972). The onsets would then be too high, and the index too low.", "The remaining notes are on the crystal's structure and ground state.", "Without spin–orbit coupling, a narrow gap in r²SCAN of a compound of Sb, Te, Hg or Tl can be too wide as well as too narrow."]}, "run_times": {"this_property": ["HSE06 single point with band energies (6 atoms, 128 k-points, bands at 6 k-points): 13 s on 16 vCPUs (AMD EPYC).", "HSE06 single point (6 atoms, 128 k-points): 30 s on 16 vCPUs (Intel Xeon).", "r²SCAN single point with independent-particle optics (6 atoms, 240 k-points, 120-point k-mesh for the optics, 84 bands, k·p interpolation between the k-points): 70 s on 4 vCPUs (Intel Xeon).", "r²SCAN single point with independent-particle optics (6 atoms, 240 k-points, 1 k-point for the optics, 20 empty bands): 36 s on 4 vCPUs (Intel Xeon).", "Together these used 19 vCPU-minutes."]}}